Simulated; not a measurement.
{"formula": "SrAgMnCl6", "space_group": "P-31c", "property": "orbital make-up of the electronic states", "method": {"name": "r²SCAN+U+rVV10 (U = 1.7 eV on Mn), with Löwdin's projections of the states", "program": "our DFT code", "known_error": "In our tests on eleven compounds of Cr to Ni, VASP's U, which acts on other orbitals than our DFT code's, gave the d states 1 to 9 points more of the valence edge, in one made the lowest empty state another band's, and moved the d states' centre up by up to 0.4 eV and the anion's p down by up to 0.6 in the five where those were compared, while another choice of orbitals often changes a share by 10 to 60% of itself."}, "notes": ["Our DFT code projects the states on free atoms' orbitals, made orthogonal by Löwdin's method, and our own script averages over energy, so counts and shares are approximate.", "A shell's centre is the mean energy of the middle 80% of its filled states, over all its element's atoms, and its marks are the means around their 10% and 90% points. Its count includes its share of the bonds, so a formally empty shell has one too.", "Energies are from the Fermi level, and states are counted down to −12 eV, or −17 for Cl 3p. A shell may have gaps between its marks, so its centre is a mean and needn't be a level. Weight in a distant band can pull a mark far out, and the centre too.", "The U lowers the filled states of the shell that it acts on and raises the empty ones, so these figures depend on its size.", "Densities of states are of both spins, and are converged to about 5%, except beside narrow peaks and in dips. Those at the Fermi level are averaged over about 0.1 eV, so beside a steep edge they take in its tail.", "The rest of the states lies in shells that aren't named, such as most elements' outer s, or in no orbital, as between the atoms. Most metals' empty p shells aren't projected on, so their neighbours' counts and shares take in part of that weight.", "The empty d shell of Sr is projected on for the shares, and not for the counts.", "The d shell of Sr is wide enough to take in part of the neighbours' states, so its weight at the Fermi level can be too high.", "The remaining notes are on the crystal's structure and ground state.", "r²SCAN+U+rVV10 can choose the wrong magnetic order, or give one to a crystal that really has none."], "caution": "The crystal's structure or ground state is in some doubt; see the notes after the results.", "structure": {"cell": {"a": 6.723, "c": 11.345}, "sites": [["Ag", "2b", 0, 0, 0], ["Sr", "2c", "1/3", "2/3", 0.25], ["Mn", "2d", "2/3", "1/3", 0.25], ["Cl", "12i", 0.0497, 0.3587, 0.6234]], "relaxed_in": "r²SCAN+U+rVV10 (U = 1.7 eV on Mn)", "starting_structure": "a calculated one from the Alexandria database"}, "values": {"filled_shells": {"Ag 4d": {"electrons_per_atom": 9.7, "centre_eV": -2.59, "lower_mark_eV": -4.1, "upper_mark_eV": -0.9}, "Mn 3d": {"electrons_per_atom": 5.1, "centre_eV": -3.66, "lower_mark_eV": -4.7, "upper_mark_eV": -1.3}, "Cl 3p": {"electrons_per_atom": 5.6, "centre_eV": -2.47, "lower_mark_eV": -4.3, "upper_mark_eV": -1.0}}, "states_at_the_fermi_level_per_eV_per_atom": 0.22, "mean_states_per_eV_per_atom_in_ranges_from_the_fermi_level": {"−1.5 to 0 eV": 0.78, "−0.3 to 0 eV": 0.19, "0 to 0.3 eV": 0.27, "0 to 1.5 eV": 0.074}, "shares_at_the_fermi_level_percent": {"Cl 3p": 58, "Ag 4d": 20, "Mn 3d": 18, "Sr 4d": 1, "the rest": 2}, "states_at_the_fermi_level_per_eV_per_atom_of_its_element": {"Ag 4d": 0.4, "Sr 4d": 0.017, "Mn 3d": 0.35, "Cl 3p": 0.19}}, "ground_state": {"method": "r²SCAN+U+rVV10", "program": "our DFT code", "energy_above_hull_meV_per_atom": 62, "magnetic_order": "ferromagnetic"}, "notes_on_the_results": {"notes": ["Within 1.5 eV of the Fermi level the density of states, per eV and atom and averaged over about 0.1 eV, is highest (1.37) at −1.05 eV. Within 1.5 eV of the Fermi level it is lowest (0.000) at the upper end of that range.", "The remaining notes are on the crystal's structure and ground state.", "The Mn ions lie on a symmetry axis and, by a rough count from the net moment, may have their d level partly filled, and no run started from a Jahn–Teller distortion that alternates from ion to ion. So r²SCAN+U+rVV10 could have missed a gap that needs such a distortion, or an order of the orbitals or charges.", "The electrons with a U may settle in several states, and this is the lowest that a search found in this cell.", "The crystal comes out as a metal with its U, which suits insulators: a U favours moments, and an order of charges or orbitals that would open a gap can be missed."]}, "run_times": {"this_property": ["Our DFT code, r²SCAN+U+rVV10 single point with density of states, 2 runs (18 atoms, 108 k-points, 726-point k-mesh for the density of states, spin-polarised): 72 s to 2.0 min each on 16 vCPUs (Intel Xeon).", "Of these, the runs added for the analysis of the shells (methods run: r²SCAN+U+rVV10) used 31 vCPU-minutes.", "Of these, the runs added for the analysis of the Fermi level (methods run: r²SCAN+U+rVV10) used 19 vCPU-minutes.", "A calculation may also rest on runs that weren't added for it."]}}